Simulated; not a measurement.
{"material": "amorphous SiO₂/largely crystalline HfO₂ with an oxide layer of 50% Be and 50% La, at 3.6×10¹⁴ cations/cm²", "family": "thinner and thicker dipole layers between amorphous silica and largely crystalline hafnia", "design": {"dopant": "La", "codopant": "Be", "share": 50, "cations": 4}, "added_cations_1e14_per_cm2": {"Be": 1.81, "La": 1.81}, "method": "Learned potentials made this structure. NEP89 quenched the two films, and PET-MAD relaxed them, and then, with every mass set to 25 u, melted the middle of the stack at 5000 K, held it at 3200 K for 4.5 ps, cooled it to 1400 K in 9 ps and then to 100 K, and relaxed it. r²SCAN at 500 eV (PAW, Γ point, dipole correction) then relaxed it for up to 12 steps, towards 0.12 eV/Å. Atoms tagged 0 stayed where the potentials put them, and those tagged 2 moved as one body. The undoped stacks' and crystalline oxides' values were calculated beforehand in the DFT code, with the same PAW files. A threshold shift is the vacuum step of a blank, which is the same stack with a layer of HfO₂, less this stack's. The blank's layer has as many cations as this one. What HSE06 adds to the blank is taken from a blank with eight. No cell was tested for whether bonds still join the silica to the hafnia.", "check_against_measurements": "At this dose the method failed its check. With La, Al and Y, mean shifts from the blank were 0.165 V off, where predicting no shift gives 0.166, though the three came out in the measured order. From the stack with no layer, which wasn't the check's zero, they were 0.05 V off. The measured values were interpolated or scaled from other doses, and the other elements and quantities are unchecked at this one. No measured shift was compared for Be. Measured with La alone, in other stacks: −55 mV for each 10¹⁴/cm² (Suarez-Segovia et al., IEEE Electron Device Letters), and −0.35 V from a cap of unknown dose (Sato et al., VLSI Symposium 2008).", "limits": "There is no silicon channel, gate metal or fixed charge, and the layer was put at the interface by hand. The potentials have no explicit long-range electrostatics. PET-MAD's energies favour large dipoles more than r²SCAN's do, so it probably exaggerates differences between layers. The slab's free faces can set its gap. The melt's height is fixed by an assumed volume for each oxide, which the added thickness mostly repeats.", "note": "This is one small glass. Its step scatters from glass to glass by 0.6 to 1.2 V, depending on the layer, so only the mean of many is a prediction. A state's shares are as the DFT code divides it among the atoms, and another division would give other shares.", "zero_of_the_shifts": "The blank only adds HfO₂ to HfO₂, which should shift nothing, yet its vacuum step lies 0.21 ± 0.05 V from that of the stack with no layer, for an unknown cause. So the zero of these shifts is unsure by about that much, and those from the blank were mostly more negative than the measured ones.", "threshold_shift_of_all_cells_V": {"mean": -0.301, "standard_error": 0.077, "cells": 127, "mean_from_the_stack_with_no_layer": -0.089}, "r2SCAN": {"vacuum_step_hafnia_less_silica_eV": -1.202, "slab_gap_eV": 3.919, "highest_filled_state_shares": {"O": 0.94, "Si": 0.02, "Hf": 0.02, "Be": 0.01, "La": 0.0}, "lowest_empty_state_shares": {"O": 0.39, "Si": 0.0, "Hf": 0.61, "Be": 0.0, "La": 0.0}, "threshold_shift_V": 0.877, "largest_force_left_eV_per_angstrom": 0.084, "dopants": {"Be": {"effective_coordination_number": 3.39, "oxygen_bond_angstrom": 1.581, "share_of_its_oxygens_on_Si": 0.57, "share_of_its_oxygens_on_Hf": 0.57}, "La": {"effective_coordination_number": 3.62, "oxygen_bond_angstrom": 2.321, "share_of_its_oxygens_on_Si": 0.71, "share_of_its_oxygens_on_Hf": 0.43}}, "Si_O_Si_bridges": 39, "oxygens_on_one_Si": 18, "O_O_bonds": 0}, "structure_from_the_learned_potentials": {"cell_angstrom": [10.5, 10.5, 28.0], "elements": "O Si O O O O Si O O O Si O O O Si O O Si O Si O Si O O O Si O Si Si O Si Si O O O O Si O O O O O Si O O O O O Si Si Si Si O O O O O O O O Si O O Si Si Si O O Si O Si O Hf O O O Hf Hf Hf O O O Hf Hf O O O Hf Hf O O Hf O O O O Hf O O Hf Hf Hf O O O O O O Hf O Hf O O O O O Hf O Hf Hf O Hf O Hf O O O O O O Hf O Hf O O O O O Hf Hf O O O O Be O O La O O O La Be", "tags": "101011110110010110111010100010111101110000100001001010100100000101101100222222211122122112121111122112221122211121212121212121212211221212111211111111111", "positions_angstrom": [[10.454, 8.926, 14.781], [9.276, 6.598, 9.119], [1.2, 10.329, 10.536], [2.996, 5.014, 5.402], [8.889, 3.082, 10.27], [9.638, 6.892, 12.948], [10.172, 3.818, 15.414], [0.656, 6.479, 14.907], [1.563, 6.036, 7.133], [8.383, 6.31, 10.413], [0.19, 0.721, 11.447], [9.256, 2.443, 7.687], [2.486, 1.594, 9.127], [1.61, 7.844, 12.845], [8.118, 1.306, 7.576], [9.182, 0.59, 10.84], [4.06, 4.231, 16.816], [5.619, 5.34, 8.673], [3.425, 0.587, 11.56], [2.703, 0.318, 10.122], [9.841, 2.256, 15.369], [3.418, 9.474, 7.656], [3.095, 10.318, 14.102], [8.483, 7.932, 8.601], [5.35, 0.757, 13.216], [4.455, 5.193, 6.105], [5.246, 6.572, 5.743], [1.819, 4.564, 6.47], [6.741, 1.537, 13.343], [4.248, 5.209, 7.763], [4.133, 10.311, 12.84], [10.454, 3.493, 10.496], [1.293, 3.98, 15.369], [10.389, 4.759, 11.53], [0.328, 7.123, 9.066], [6.079, 7.076, 11.723], [0.35, 7.63, 13.804], [2.982, 4.566, 11.624], [0.644, 3.569, 8.974], [4.739, 2.2, 7.819], [10.146, 8.079, 6.692], [4.772, 8.794, 7.081], [6.526, 7.904, 15.25], [6.522, 4.073, 8.154], [7.016, 1.912, 6.542], [3.622, 9.763, 9.259], [6.17, 6.789, 8.201], [7.073, 1.942, 11.759], [5.922, 2.996, 7.063], [5.887, 7.631, 6.828], [8.032, 1.703, 10.461], [8.675, 8.676, 7.175], [0.291, 0.519, 13.022], [8.685, 10.321, 7.224], [0.717, 2.304, 11.306], [0.257, 4.085, 6.367], [2.465, 3.141, 6.991], [9.606, 4.558, 16.791], [2.119, 8.528, 7.51], [7.323, 1.287, 8.99], [10.026, 3.853, 7.82], [3.101, 0.407, 6.923], [5.366, 3.873, 5.803], [7.007, 5.907, 11.194], [0.922, 7.451, 7.572], [9.318, 5.32, 12.71], [7.738, 5.032, 12.361], [9.201, 5.213, 8.221], [3.08, 0.66, 15.475], [5.842, 5.175, 10.263], [3.167, 1.871, 7.671], [7.318, 8.254, 6.338], [9.7, 2.354, 21.068], [8.345, 9.358, 22.529], [3.094, 5.854, 22.538], [8.345, 5.854, 22.53], [9.713, 5.853, 21.061], [7.043, 4.101, 22.167], [9.713, 9.355, 21.06], [2.257, 7.723, 16.666], [3.603, 2.16, 15.115], [6.628, 3.776, 17.286], [1.798, 7.604, 22.168], [7.05, 7.604, 22.16], [4.915, 7.605, 17.553], [8.286, 0.618, 20.578], [5.895, 2.356, 22.596], [9.67, 0.419, 14.684], [8.332, 7.678, 18.407], [3.037, 4.096, 20.587], [9.568, 5.738, 19.0], [1.79, 0.606, 22.175], [9.582, 4.42, 14.023], [4.239, 9.519, 18.934], [7.128, 5.981, 18.463], [3.304, 5.473, 14.155], [5.676, 9.555, 17.36], [0.642, 2.354, 22.598], [5.566, 4.102, 20.783], [8.378, 0.467, 18.357], [2.845, 3.936, 18.503], [4.46, 5.854, 21.066], [0.317, 4.102, 20.785], [5.905, 5.859, 22.588], [10.039, 7.332, 17.285], [4.2, 2.31, 18.886], [3.049, 7.606, 20.584], [5.564, 0.608, 20.784], [4.448, 2.356, 21.075], [9.483, 10.45, 16.708], [5.437, 2.416, 16.313], [1.761, 9.395, 18.563], [5.906, 9.353, 22.59], [6.693, 0.961, 17.206], [5.575, 7.606, 20.772], [1.735, 0.319, 16.307], [7.043, 0.607, 22.167], [9.042, 2.345, 18.836], [4.46, 9.356, 21.068], [0.51, 9.046, 16.991], [3.086, 2.357, 22.556], [3.166, 7.756, 18.469], [8.287, 4.095, 20.579], [8.312, 4.184, 18.392], [0.653, 5.858, 22.592], [4.16, 0.53, 16.784], [3.094, 9.357, 22.54], [6.391, 2.566, 14.581], [0.316, 0.608, 20.784], [3.035, 0.618, 20.589], [5.526, 5.661, 17.29], [7.11, 9.376, 18.797], [1.792, 4.101, 22.174], [8.337, 2.356, 22.547], [4.053, 5.775, 18.946], [0.327, 7.605, 20.775], [7.431, 8.25, 16.607], [8.3, 7.606, 20.574], [2.763, 0.728, 18.481], [2.218, 5.794, 15.743], [9.626, 9.34, 18.915], [0.652, 9.352, 22.591], [1.556, 5.397, 17.786], [6.033, 6.358, 15.511], [6.118, 8.214, 12.704], [5.387, 9.064, 15.459], [7.137, 8.162, 13.813], [3.412, 6.655, 12.13], [4.674, 8.853, 12.524], [7.946, 0.593, 13.839], [1.654, 2.345, 18.423], [2.461, 3.36, 13.215], [10.491, 5.815, 17.69]]}, "structure_after_r2SCAN": {"cell_angstrom": [10.5, 10.5, 28.0], "elements": "O Si O O O O Si O O O Si O O O Si O O Si O Si O Si O O O Si O Si Si O Si Si O O O O Si O O O O O Si O O O O O Si Si Si Si O O O O O O O O Si O O Si Si Si O O Si O Si O Hf O O O Hf Hf Hf O O O Hf Hf O O O Hf Hf O O Hf O O O O Hf O O Hf Hf Hf O O O O O O Hf O Hf O O O O O Hf O Hf Hf O Hf O Hf O O O O O O Hf O Hf O O O O O Hf Hf O O O O Be O O La O O O La Be", "tags": "101011110110010110111010100010111101110000100001001010100100000101101100222222211122122112121111122112221122211121212121212121212211221212111211111111111", "positions_angstrom": [[10.612, 8.754, 14.656], [9.276, 6.598, 9.119], [1.167, 10.268, 10.398], [2.996, 5.014, 5.402], [8.894, 3.049, 10.261], [9.662, 6.812, 12.903], [10.284, 3.598, 15.195], [0.886, 6.304, 14.651], [1.563, 6.036, 7.133], [8.376, 6.293, 10.394], [0.168, 0.629, 11.352], [9.256, 2.443, 7.687], [2.486, 1.594, 9.127], [1.654, 7.754, 12.591], [8.118, 1.306, 7.576], [9.164, 0.528, 10.755], [4.183, 4.079, 16.599], [5.619, 5.34, 8.673], [3.354, 0.592, 11.53], [2.667, 0.297, 10.082], [9.919, 2.042, 15.136], [3.418, 9.474, 7.656], [3.119, 10.181, 13.989], [8.483, 7.932, 8.601], [5.323, 0.74, 13.099], [4.455, 5.193, 6.105], [5.246, 6.572, 5.743], [1.819, 4.564, 6.47], [6.766, 1.418, 13.301], [4.248, 5.209, 7.763], [4.138, 10.249, 12.728], [10.461, 3.449, 10.485], [1.4, 3.766, 15.055], [10.383, 4.723, 11.48], [0.328, 7.123, 9.066], [6.05, 7.041, 11.583], [0.476, 7.49, 13.634], [2.914, 4.468, 11.356], [0.644, 3.569, 8.974], [4.739, 2.2, 7.819], [10.146, 8.079, 6.692], [4.772, 8.794, 7.081], [6.651, 7.691, 15.041], [6.522, 4.073, 8.154], [7.016, 1.912, 6.542], [3.622, 9.763, 9.259], [6.17, 6.789, 8.201], [7.1, 1.906, 11.749], [5.922, 2.996, 7.063], [5.887, 7.631, 6.828], [8.039, 1.677, 10.445], [8.675, 8.676, 7.175], [0.3, 0.305, 12.892], [8.685, 10.321, 7.224], [0.691, 2.219, 11.275], [0.257, 4.085, 6.367], [2.465, 3.141, 6.991], [9.773, 4.312, 16.602], [2.119, 8.528, 7.51], [7.323, 1.287, 8.99], [10.026, 3.853, 7.82], [3.101, 0.407, 6.923], [5.366, 3.873, 5.803], [7.01, 5.861, 11.16], [0.922, 7.451, 7.572], [9.32, 5.25, 12.665], [7.725, 4.999, 12.33], [9.201, 5.213, 8.221], [3.176, 0.495, 15.372], [5.829, 5.105, 10.253], [3.167, 1.871, 7.671], [7.318, 8.254, 6.338], [9.884, 2.116, 20.854], [8.529, 9.12, 22.315], [3.279, 5.616, 22.324], [8.529, 5.615, 22.316], [9.897, 5.615, 20.847], [7.228, 3.863, 21.953], [9.897, 9.117, 20.846], [2.432, 7.458, 16.483], [3.671, 2.003, 15.07], [6.748, 3.552, 17.194], [1.982, 7.366, 21.954], [7.234, 7.366, 21.946], [5.114, 7.372, 17.405], [8.471, 0.38, 20.364], [6.079, 2.118, 22.382], [9.675, 0.194, 14.531], [8.498, 7.442, 18.185], [3.221, 3.858, 20.373], [9.748, 5.503, 18.794], [1.974, 0.368, 21.961], [9.556, 4.294, 13.933], [4.417, 9.302, 18.729], [7.316, 5.766, 18.242], [3.48, 5.271, 13.909], [5.846, 9.325, 17.163], [0.827, 2.116, 22.384], [5.75, 3.864, 20.569], [8.529, 0.244, 18.168], [2.989, 3.723, 18.302], [4.645, 5.616, 20.852], [0.501, 3.864, 20.571], [6.089, 5.621, 22.374], [10.199, 7.087, 17.056], [4.407, 2.095, 18.578], [3.233, 7.368, 20.37], [5.749, 0.37, 20.57], [4.632, 2.117, 20.861], [9.625, 10.235, 16.538], [5.497, 2.204, 16.299], [1.939, 9.129, 18.399], [6.09, 9.115, 22.376], [6.84, 0.735, 17.068], [5.76, 7.368, 20.558], [1.873, 0.128, 16.25], [7.228, 0.369, 21.953], [9.214, 2.113, 18.636], [4.644, 9.118, 20.854], [0.66, 8.818, 16.829], [3.27, 2.119, 22.342], [3.344, 7.518, 18.264], [8.472, 3.857, 20.365], [8.484, 3.948, 18.195], [0.838, 5.62, 22.378], [4.312, 0.273, 16.599], [3.278, 9.119, 22.326], [6.46, 2.411, 14.558], [0.501, 0.37, 20.57], [3.22, 0.38, 20.375], [5.702, 5.446, 17.084], [7.291, 9.12, 18.595], [1.976, 3.863, 21.96], [8.521, 2.118, 22.333], [4.22, 5.532, 18.745], [0.511, 7.367, 20.561], [7.589, 8.044, 16.373], [8.484, 7.368, 20.36], [2.908, 0.472, 18.291], [2.392, 5.535, 15.515], [9.811, 9.1, 18.703], [0.837, 9.113, 22.377], [1.694, 5.126, 17.553], [6.188, 6.138, 15.301], [6.125, 8.182, 12.551], [5.47, 8.801, 15.284], [7.203, 8.04, 13.597], [3.467, 6.541, 11.94], [4.703, 8.831, 12.333], [7.92, 0.384, 13.736], [1.832, 2.114, 18.321], [2.722, 3.151, 12.944], [10.639, 5.566, 17.467]]}, "run_times": ["melt and quench of 2 cells with the learned potential PET-MAD, 64 runs (153 atoms): 1,815 to 4,744 s each on 4 vCPUs (AMD EPYC, Intel Xeon).", "r²SCAN relaxation, 127 runs (153 atoms): 96 to 649 s each on 16 vCPUs (AMD EPYC, Intel Xeon).", "HSE06 single point, 4 runs (153 atoms): 370 to 755 s each on 16 vCPUs (AMD EPYC, Intel Xeon)."]}